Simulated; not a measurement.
{"formula": "Mg2SnS4", "space_group": "Pnma", "property": "refractive index and optical absorption", "method": {"name": "r²SCAN by independent particles, moved to HSE06's gap, without excitons, local fields, phonons or spin–orbit coupling", "program": "dft", "known_error": "In our tests on 54 crystals with direct gaps over 1.2 eV, it missed the refractive index measured below the gap by 3% on average, while Abbe numbers were about a quarter too high, and absorption near the edge was often only half the measured."}, "notes": ["The onsets share the error of HSE06's gap. In our tests on 150 semiconductors to which it gave 1 to 4 eV, HSE06 missed the measured gap by 0.3 eV on average, and was up to about 1 eV too narrow in ionic ones.", "The remaining notes are on the crystal's structure and ground state.", "The gap in r²SCAN is typically 20 to 30% too narrow, by our tests."], "structure": {"cell": {"a": 13.011, "b": 7.541, "c": 6.242}, "sites": [["Mg", "4a", 0, 0, 0], ["Mg", "4c", 0.2306, 0.25, 0.4987], ["Sn", "4c", 0.41, 0.25, 0.9247], ["S", "4c", 0.0752, 0.25, 0.7511], ["S", "4c", 0.4078, 0.25, 0.3036], ["S", "8d", 0.1683, 0.5041, 0.2428]], "relaxed_in": "r²SCAN", "starting_structure": "a calculated one from the Materials Project"}, "values": {"refractive_index_at_long_wavelengths": 2.28, "electronic_permittivity": 5.21, "refractive_index_at_589_nm": 2.39, "refractive_index_at_589_nm_by_polarisation": {"along a": 2.33, "along b": 2.33, "along c": 2.51}, "birefringence_at_long_wavelengths": 0.152, "birefringence_at_589_nm": 0.181, "abbe_number": 15, "onset_of_direct_absorption_at_1_per_μm_eV": 3.29, "onset_above_band_gap_eV": 0.05, "onset_of_direct_absorption_at_10_per_μm_eV": 3.89, "direct_absorption_at_589_nm_per_μm": 0, "efficiency_of_an_ideal_solar_cell_0.5_μm_thick_by_direct_absorption_percent": 2.3}, "ground_state": {"method": "r²SCAN", "program": "dft", "energy_above_hull_meV_per_atom": 10, "magnetic_order": "none"}, "notes_on_the_results": {"notes": ["Every transition is moved up by 0.56 eV, which makes the least direct gap 3.24 eV, as in HSE06. That is also its band gap.", "The transition across r²SCAN's least direct gap, at Γ, is allowed: its Kane energy 2|p|²/m is 3.50 eV, as a mean over polarisations (5.3 along a, 5.2 along b and 0.00 along c). That is summed over the 3 transitions within about 0.03 eV of the lowest.", "Some polarisation reaches 1 per μm at 3.26 eV, and at 3.48 eV all of them do, a spread of 0.22 eV. By axis, it is first reached at 3.26 eV along a, 3.28 eV along b and 3.48 eV along c.", "Up to 10 eV, the mean ε₂, smoothed, has peaks of 4.3 at 4.6 eV and 8.8 at 7.5 eV."]}, "run_times": {"this_property": ["HSE06 single point (28 atoms, 18 k-points): 17 s on 32 vCPUs (AMD EPYC).", "r²SCAN single point with independent-particle optics, 2 runs (28 atoms, 36 k-points): 35 s (1 k-point for the optics, 53 empty bands) and 15 min (115 empty bands) on 4 vCPUs (AMD EPYC).", "Together these used 70 vCPU-minutes."]}}